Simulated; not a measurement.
{"formula": "LiInRh4O8", "space_group": "F-43m", "property": "piezoelectric response", "method": {"name": "r²SCAN, from the Berry phases and stresses of strained cells, the Born charges and the vibrations at Γ, at 0 K", "program": "dft", "known_error": "In our tests of r²SCAN on three crystals like wurtzite, d₃₃ was 2 to 20% from the measured one, and a soft crystal's coefficients, or those whose electrons' and atoms' parts largely cancel, can be much further off."}, "notes": ["The coefficients are the independent ones of one domain, in Voigt's notation, with x along a and y in the plane of a and b. e is for a held strain, and d for a free crystal. Both change sign in the inverted crystal.", "The remaining notes are on the crystal's structure and ground state.", "The gap of an oxide of Zn, Cd, In or tetravalent Sn in r²SCAN is often half the real one."], "values": {"largest_longitudinal_e_C_per_m2": 0.28, "largest_longitudinal_d_pC_per_N": 2.4, "largest_shear_d_pC_per_N": 4.2, "size_of_hydrostatic_d_pC_per_N": 0.0, "largest_longitudinal_g_mV_m_per_N": 24.9, "largest_thickness_coupling_k2_percent": 0.3, "largest_shear_thickness_coupling_k2_percent": 1.1, "largest_clamped_film_e31f_C_per_m2": 0.29, "largest_harvesting_figure_GPa": 0.89, "e_C_per_m2": {"e14": 0.25}, "d_pC_per_N": {"d14": 4.2}, "elastic_constants_GPa": {"C11": 215, "C12": 141, "C44": 58.4}}, "structure": {"cell": {"a": 8.648}, "sites": [["Li", "4a", 0, 0, 0], ["In", "4c", 0.25, 0.25, 0.25], ["Rh", "16e", 0.6272, 0.6272, 0.6272], ["O", "16e", 0.3885, 0.3885, 0.3885], ["O", "16e", 0.8615, 0.8615, 0.8615]], "relaxed_in": "r²SCAN", "starting_structure": "a calculated one from the Materials Cloud three-dimensional crystals database, as copied in the data set Massive Atomic Diversity"}, "ground_state": {"method": "r²SCAN", "program": "dft", "energy_above_hull_meV_per_atom": 5, "magnetic_order": "none"}, "notes_on_the_results": {"notes": ["The longitudinal e is largest in size along [111], at +0.28 C/m². Of that, −0.11 comes from the electrons with the atoms held, and +0.39 from the atoms' shifts, to which the vibration at 156 cm⁻¹ (73% In and 19% Rh, by kinetic energy) gives +0.23.", "A plate's most nearly longitudinal thickness vibration has a coupling k² of up to 0.3%, with the plate's normal along [111]. Along it, the static permittivity with the cell held is 10.9, and the stiffness against stretching is 243 GPa. A shear thickness vibration's k² is up to 1.1%, with the normal along [110]. Its motion is along (x, y, z) = (0.00, 0.00, 1.00), with an e of 0.25 C/m² in size and a stiffness at zero field of 58.4 GPa. The static permittivity along that normal is 10.9.", "In a film that its substrate holds in the plane, the transverse coefficient e₃₁,f, which is the charge on its faces for a stretch in the plane, is up to 0.29 C/m² in size, with the film's normal along (x, y, z) = (0.55, 0.55, 0.64). With that normal, e₃₁,f is −0.29 C/m² for a stretch along (x, y, z) = (0.71, −0.71, 0.00), against −0.27 for one across that. Of the −0.29, +0.11 comes from the electrons with the atoms held, and −0.40 from the atoms' shifts, to which the vibration at 156 cm⁻¹ (73% In and 19% Rh, by kinetic energy) gives −0.23. The harvesting figure e₃₁,f²/ε is up to 0.89 GPa, with the normal along (x, y, z) = (0.55, 0.55, 0.64), where the film's relative permittivity is 10.9.", "In size, the largest longitudinal d is 2.4 pC/N, along [111]. The largest voltage coefficient g of a plate with electrodes on its faces, which is d over the free crystal's permittivity, both along its normal, is 24.9 mV m/N, along [111]. The largest shear coefficient of any cut is 4.2 pC/N in size, with the field along [001], and the shear in the plane normal to the field. The crystal isn't polar, so an equal pressure on all sides gives no polarisation."]}, "run_times": {"this_property": ["r²SCAN DFPT Γ-point phonons, permittivity and Born charges with their ground state (14 atoms, 5×5×5 k-mesh, further k-points of its own for the field's response): 45 s on 16 vCPUs (AMD EPYC).", "r²SCAN single point with Berry-phase polarisation (14 atoms, 8×8×8 k-mesh): 18 s on 4 vCPUs (AMD EPYC).", "r²SCAN single point with Berry-phase polarisation, 2 runs (14 atoms, 8×8×8 k-mesh): 12 to 13 s each on 16 vCPUs (AMD EPYC).", "Together these used 20 vCPU-minutes."]}}